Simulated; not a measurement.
{"series": "The resistance of grain boundaries in Re (hcp): symmetric tilt about [1-210]", "what_changes": "the tilt angle, which is 0° on (0001). A member keeps its usual name, which may be another description of the same boundary.", "about": "These values are gathered from the members' own records, and the series may have further members that aren't given here. A pair of members is compared in the methods that have both. The methods disagree on it if two put it in opposite orders, each by more than any stated margin, and it's otherwise too close to tell if one is within that margin. Signs are counted likewise. A percentage is null where the mean size is within the margin. Agreement between methods doesn't show that they're right.", "quantities": [{"quantity": "the specific resistance at 300 K, in fΩ m²", "methods_and_checks": ["Landauer transmission from plane-wave DFT, in r²SCAN, PBEsol, LAK (the meta-GGA of Lebeda, Aschebrock and Kümmel) and PBEsol+SOC (with spin–orbit coupling), across one flat, ordered boundary that r²SCAN relaxed from potentials' proposals. The resistance leaves out the perfect crystals' ballistic one. This method missed its lab check. As a share of what measured polycrystals show for each boundary crossed, which is itself uncertain by up to twofold, the median resistance of clean coincidence boundaries was about 90% in Al, 20% in Cu and 20% in Ni. Against less certain measurements it was about 50% in Au and 80% in Mo. Aluminium's coherent twin resisted 9 times as much as in its one measurement, in each of two programs. Earlier studies by this method missed too, as real boundaries in bulk metals resisted more than the calculated ones."], "members": [{"member": "(10-16)[1-210] symmetric tilt boundary, at 35°", "note": "The bicrystal in which it was searched was distorted even in its grains' middles, so thicker grains may have another form. An atom moved by 0.2 Å in the last relaxation, so this form differs from the bicrystal's. In the transmission's longer slab r²SCAN leaves a force of 0.18 eV/Å on a relaxed atom.", "r²SCAN": 1.26, "PBEsol": 1.19, "LAK": 1.41, "PBEsol+SOC": 1.59}, {"member": "(10-15)[1-210] symmetric tilt boundary, at 41°", "note": "The bicrystal in which it was searched was distorted even in its grains' middles, so thicker grains may have another form. In the transmission's longer slab r²SCAN leaves a force of 0.17 eV/Å on a relaxed atom.", "r²SCAN": 1.13, "PBEsol": 1.08, "LAK": 1.24, "PBEsol+SOC": 1.47}, {"member": "(10-14)[1-210] symmetric tilt boundary, at 50°", "note": "In the transmission's longer slab r²SCAN leaves a force of 0.17 eV/Å on a relaxed atom.", "r²SCAN": 0.806, "PBEsol": 0.774, "LAK": 0.893, "PBEsol+SOC": 1.22}, {"member": "(10-13)[1-210] symmetric tilt boundary, at 64°", "r²SCAN": 0.544, "PBEsol": 0.519, "LAK": 0.611, "PBEsol+SOC": 0.823}, {"member": "(20-25)[1-210] symmetric tilt boundary, at 73°", "note": "Few or none of the search's random starts led straight to this form, so a lower one may well exist.", "r²SCAN": 0.892, "PBEsol": 0.844, "LAK": 0.997, "PBEsol+SOC": 1.17}, {"member": "(10-12)[1-210] symmetric tilt boundary, at 86°", "r²SCAN": 0.628, "PBEsol": 0.6, "LAK": 0.701, "PBEsol+SOC": 0.813}, {"member": "(20-23)[1-210] symmetric tilt boundary, at 102°", "r²SCAN": 0.933, "PBEsol": 0.89, "LAK": 1.04, "PBEsol+SOC": 1.24}, {"member": "(30-34)[1-210] symmetric tilt boundary, at 109°", "note": "The bicrystal in which it was searched was distorted even in its grains' middles, so thicker grains may have another form. In the transmission's longer slab r²SCAN leaves a force of 0.10 eV/Å on a relaxed atom.", "r²SCAN": 1.14, "PBEsol": 1.07, "LAK": 1.3, "PBEsol+SOC": 1.31}, {"member": "(10-11)[1-210] symmetric tilt boundary, at 124°", "note": "In the transmission's longer slab r²SCAN leaves a force of 0.11 eV/Å on a relaxed atom.", "r²SCAN": 0.633, "PBEsol": 0.608, "LAK": 0.691, "PBEsol+SOC": 0.776}, {"member": "(30-32)[1-210] symmetric tilt boundary, at 141°", "note": "In the transmission's longer slab r²SCAN leaves a force of 0.12 eV/Å on a relaxed atom.", "r²SCAN": 1.12, "PBEsol": 1.06, "LAK": 1.25, "PBEsol+SOC": 1.22}, {"member": "(20-21)[1-210] symmetric tilt boundary, at 150°", "r²SCAN": 0.921, "PBEsol": 0.882, "LAK": 1.01, "PBEsol+SOC": 1.1}, {"member": "(30-31)[1-210] symmetric tilt boundary, at 160°", "note": "The bicrystal in which it was searched was distorted even in its grains' middles, so thicker grains may have another form. In the transmission's longer slab r²SCAN leaves a force of 0.11 eV/Å on a relaxed atom.", "r²SCAN": 1.09, "PBEsol": 1.03, "LAK": 1.28, "PBEsol+SOC": 1.18}], "agreement": {"margin": 0.02, "all methods": {"on_each_member's_sign": {"agree": 12, "disagree": 0}, "on_each_pair's_order": {"agree": 47, "disagree": 9, "too_close_to_tell": 10}}, "PBEsol against r²SCAN": {"on_each_member's_sign": {"agree": 12, "disagree": 0}, "on_each_pair's_order": {"agree": 61, "disagree": 0, "too_close_to_tell": 5}, "mean_difference": -0.0458, "mean_absolute_difference_as_percent_of_the_mean_size": 5.0, "mean_absolute_difference_in_changes_between_members_as_percent_of_their_mean_size": 7.2}, "LAK against r²SCAN": {"on_each_member's_sign": {"agree": 12, "disagree": 0}, "on_each_pair's_order": {"agree": 57, "disagree": 2, "too_close_to_tell": 7}, "mean_difference": 0.11, "mean_absolute_difference_as_percent_of_the_mean_size": 11.9, "mean_absolute_difference_in_changes_between_members_as_percent_of_their_mean_size": 17.1}, "PBEsol+SOC against r²SCAN": {"on_each_member's_sign": {"agree": 12, "disagree": 0}, "on_each_pair's_order": {"agree": 50, "disagree": 6, "too_close_to_tell": 10}, "mean_difference": 0.235, "mean_absolute_difference_as_percent_of_the_mean_size": 25.4, "mean_absolute_difference_in_changes_between_members_as_percent_of_their_mean_size": 44.7}}}]}